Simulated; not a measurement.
{"formula": "GdIrBN", "space_group": "P4/nmm", "property": "plasma frequency and Fermi velocity", "method": {"name": "r²SCAN", "program": "The DFT code and BoltzTraP2 26.3.1", "known_error": "In our tests on 28 metals, its plasma frequencies missed the measured ones by 13% in the median and were mostly too high, most of all in the magnets Fe and FeSn, at 1.7 and 2.6 times the measured."}, "notes": ["BoltzTraP2 interpolated the bands from 1620 irreducible k-points. The sums over the Fermi surface are at 300 K, without spin–orbit coupling. The plasma frequency is Drude's, unscreened. All electrons are taken to have one mean free path λ, which isn't calculated. Correlations that make electrons heavier are left out.", "These are the figures of the magnetic order that is given, and can change much with that order.", "The remaining notes are on the crystal's structure and ground state.", "r²SCAN can choose the wrong magnetic order in a metal."], "caution": "The crystal's structure or ground state is in some doubt; see the notes after the results.", "values": {"plasma_frequency_eV": 2.61, "rms_fermi_velocity_1e5_m_per_s": 5.07, "resistivity_times_mean_free_path_1e-16_ohm_m2": 38.7, "lowest_plasma_frequency_eV": 1.68, "highest_plasma_frequency_eV": 2.97, "resistivity_times_mean_free_path_along_best_axis_1e-16_ohm_m2": 29.9, "resistivity_times_mean_free_path_along_worst_axis_1e-16_ohm_m2": 95.0}, "structure": {"origin_choice": 2, "cell": {"a": 3.75, "c": 7.486}, "sites": [["Gd", "2c", 0.25, 0.25, 0.3365], ["Ir", "2a", 0.75, 0.25, 0], ["B", "2c", 0.25, 0.25, 0.8464], ["N", "2c", 0.25, 0.25, 0.6461]], "relaxed_in": "r²SCAN", "starting_structure": "a calculated one from the Open Quantum Materials Database"}, "ground_state": {"method": "r²SCAN", "program": "dft", "energy_above_hull_meV_per_atom": 0, "magnetic_order": "antiferromagnetic", "kind_of_order_is_decided_in_this_method": false}, "notes_on_the_results": {"notes": ["The plasma frequency is 2.97 eV in the ab plane and 1.68 along c, with a root mean square of 2.61. On their own k-mesh, these sums have 0.13 states per eV and atom at the Fermi level.", "The resistivity times λ is 29.9 × 10⁻¹⁶ Ω m² in the ab plane and 95.0 along c, with a harmonic mean of 38.7.", "The remaining notes are on the crystal's structure and ground state.", "The magnetic order is undecided, since the lowest states are too close to rank with confidence."]}, "run_times": {"this_property": ["r²SCAN single point with band energies, 13 runs (16 atoms, 484 k-points, spin-polarised): from 18 s (bands at 255 k-points) to 2.7 min (bands at 405 k-points) on 16 vCPUs, summing to 9.6 min.", "BoltzTraP2, band interpolation and Boltzmann transport, 5 runs (16 atoms, 20 bands): from 6 s (45 irreducible k-points) to 28 s (1,620 irreducible k-points) on 4 vCPUs (AMD EPYC), summing to 59 s.", "Together these used 2.6 vCPU-hours."]}}